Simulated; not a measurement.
{"formula": "SrCrSi4O10", "space_group": "P4/ncc", "property": "refractive index and optical absorption", "method": {"name": "r²SCAN+U by independent particles, moved to HSE06's gap, without excitons, local fields, phonons or spin–orbit coupling", "program": "dft", "known_error": "We have no test on magnets, and in our tests on 54 other crystals with direct gaps over 1.2 eV, it missed the refractive index measured below the gap by 3% on average."}, "notes": ["In a magnet one shift for all transitions is crude, and those within an ion's own shell, which colour many such crystals, are missing.", "The onsets share the error of HSE06's gap. In our tests on 44 magnetic insulators of 3d metals, HSE06 missed the measured gap, mostly an edge of absorption, by 0.7 eV on average, and was usually too wide.", "The remaining notes are on the crystal's structure and ground state.", "In our tests on oxides, the gap in r²SCAN with a U missed measured ones by 0.5 eV on average, and was about as often too wide as too narrow.", "r²SCAN+U can choose the wrong magnetic order, or give one to a crystal that really has none."], "caution": "The crystal's structure or ground state is in some doubt; see the notes after the results.", "values": {"refractive_index_at_long_wavelengths": 1.6, "electronic_permittivity": 2.56, "refractive_index_at_589_nm": 1.62, "refractive_index_at_589_nm_by_polarisation": {"across c": 1.61, "along c": 1.62}, "birefringence_at_long_wavelengths": 0.008, "birefringence_at_589_nm": 0.011, "abbe_number": 60, "onset_of_direct_absorption_at_1_per_μm_eV": 4.92, "onset_above_band_gap_eV": 0.59, "onset_of_direct_absorption_at_10_per_μm_eV": 5.86, "direct_absorption_at_589_nm_per_μm": 0, "efficiency_of_an_ideal_solar_cell_0.5_μm_thick_by_direct_absorption_percent": 0.0}, "structure": {"origin_choice": 2, "cell": {"a": 7.469, "c": 15.612}, "sites": [["Sr", "4b", 0.75, 0.25, 0], ["Cr", "4c", 0.25, 0.25, 0.0859], ["Si", "16g", 0.0089, 0.0731, 0.3494], ["O", "8f", 0.5365, 0.4635, 0.25], ["O", "16g", 0.0018, 0.2114, 0.8685], ["O", "16g", 0.0105, 0.1318, 0.0858]], "relaxed_in": "r²SCAN+U (U = 1 eV on Cr)", "starting_structure": "a measured one from the Crystallography Open Database"}, "ground_state": {"method": "r²SCAN+U", "program": "dft", "energy_above_hull_meV_per_atom": 3, "magnetic_order": "antiferromagnetic", "kind_of_order_is_decided_in_this_method": false}, "notes_on_the_results": {"notes": ["Every transition is moved up by 1.10 eV, which makes the least direct gap 4.33 eV, as in HSE06. That is also its band gap.", "The transition across r²SCAN+U's least direct gap, at Γ, is forbidden or nearly so: its Kane energy 2|p|²/m is under 0.01 eV. The first transition at that point whose mean Kane energy is 1 eV or more lies 2.27 eV higher.", "Direct absorption that is under 1 per μm, but can still matter in a thick piece, begins at the least direct gap of 4.33 eV.", "Some polarisation reaches 1 per μm at 4.76 eV, and at 5.17 eV all of them do, a spread of 0.41 eV. By axis, it is first reached at 5.17 eV across c and 4.76 eV along c.", "Up to 11 eV, the mean ε₂, smoothed, has peaks of 0.54 at 5.9 eV, 0.56 at 6.6 eV and 1.6 at 9.2 eV.", "The remaining notes are on the crystal's structure and ground state.", "The lowest calculated mixture of competing phases rests on the fitted energy of Cr, with which that metal's compounds are usually off by 0.1 eV for each of its atoms, and seldom by over 0.3. Alloys and other metal-rich compounds of Cr are left out in r²SCAN+U, and one of them might lower the mixture.", "The magnetic order is undecided, since the lowest states are too close to rank with confidence.", "The gap depends on the order: in r²SCAN+U and on the same k-points, another state, with a net moment of 2.0 μB per formula unit, has a gap that is 0.13 eV narrower."]}, "run_times": {"this_property": ["HSE06 single point with band energies (64 atoms, 8 k-points, bands at 3 k-points, spin-polarised): 2.8 min on 32 vCPUs (AMD EPYC).", "r²SCAN+U single point with independent-particle optics, 2 runs (64 atoms, 75 k-points, spin-polarised): 3.7 min (1 k-point for the optics, 139 empty bands) and 63 min (227 empty bands) on 16 vCPUs (AMD EPYC).", "Together these used 19 vCPU-hours."]}}